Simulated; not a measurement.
{"formula": "LaMg4Rh", "space_group": "Pmma", "property": "relaxed structure and formation energy", "method": {"name": "r²SCAN", "program": "dft", "known_error": "On alloys and other crystals with few anions or none in our tests, it missed measured formation enthalpies by 0.05 eV per atom and volumes by 1.5% on average. Its competing phases and elements may have used any of our builds. Put on one zero, their energies agreed within 0.13 meV per atom in nine of ten, but about one magnetic run in fifty ended in another state."}, "notes": ["A learned potential took the relaxation's first steps, and DFT finished it. No distortion of lower symmetry was looked for, except any that an order of spins or orbitals brings, so the crystal may be unstable against one.", "The hull is built from a list of measured and predicted phases of these elements, in the same method. Most of those were relaxed by a learned potential and then loosely by DFT, which in a few left the potential's cell as it was.", "In our tests the cohesive energies of 22 transition metals missed by 0.4 eV per atom on average, and a compound carries its elements' errors in proportion.", "The states at the Fermi level are averaged over about 0.1 eV.", "A label such as Mg1 counts that element's sites, in the structure's order.", "The formation energy is relative to double hcp La, hcp Mg and fcc Rh.", "Our list of phases has no other structure of this formula, so none was compared."], "values": {"formation_energy_eV_per_atom": -0.338, "energy_above_hull_meV_per_atom": 0, "cohesive_energy_eV_per_atom": 3.04, "band_gap_eV": 0.0, "states_at_fermi_level_per_eV_per_atom": 0.54, "unenhanced_sommerfeld_coefficient_mJ_per_K2_per_mol_of_atoms": 1.27, "density_g_per_cm3": 4.02, "volume_Å3_per_atom": 23.35, "magnetic_order": "none", "dimensions_of_bonding": 3, "is_polar": false, "nearest_neighbours_Å": {"La–Rh": 2.6, "Mg–Rh": 2.7, "Mg–Mg": 2.92}, "neighbours": {"La": "1 Rh at 2.60 Å and 10 Mg (4 at 3.47, 4 at 3.57 and 2 at 3.64 Å)", "Mg1": "2 Rh at 2.70 Å (180° apart) and 8 Mg (4 at 3.08 and 4 at 3.17 Å)", "Mg2": "8 Mg (2 at 2.92, 4 at 3.08 and 2 at 3.23 Å), 2 Rh at 2.99 Å and 2 La at 3.64 Å [distorted cuboctahedron]", "Mg3": "2 Rh at 2.79 Å, 6 Mg at 2.92 to 3.25 Å and 4 La (2 at 3.47 and 2 at 3.57 Å)", "Rh": "1 La at 2.60 Å and 8 Mg (2 at 2.70, 4 at 2.79 and 2 at 2.99 Å)"}, "lowest_mixture_of_other_formulas": [{"formula": "LaMgRh", "space_group": "Pnma", "share_of_atoms": 0.391, "formation_energy_eV_per_atom": -0.62, "structure_is_from": "the Materials Project"}, {"formula": "La2Mg17", "space_group": "P6_3/mmc", "share_of_atoms": 0.345, "formation_energy_eV_per_atom": -0.093, "structure_is_from": "the Materials Project"}, {"formula": "Mg44Rh7", "space_group": "F-43m", "share_of_atoms": 0.264, "formation_energy_eV_per_atom": -0.228, "structure_is_from": "the Materials Project"}], "energy_above_that_mixture_meV_per_atom": -4}, "structure": {"cell": {"a": 8.388, "b": 4.491, "c": 7.439}, "sites": [["La", "2e", 0.25, 0, 0.4221], ["Mg", "2a", 0, 0, 0], ["Mg", "2f", 0.25, 0.5, 0.0365], ["Mg", "4j", 0.061, 0.5, 0.7071], ["Rh", "2e", 0.25, 0, 0.7719]], "relaxed_in": "r²SCAN", "before_relaxation": {"source": "a calculated one from the Alexandria database", "space_group": "Pmma", "cell": {"a": 8.672, "b": 4.365, "c": 7.435}, "sites": [["La", "2e", 0.25, 0, 0.4164], ["Mg", "2a", 0, 0, 0], ["Mg", "2f", 0.25, 0.5, 0.0389], ["Mg", "4j", 0.0606, 0.5, 0.7052], ["Rh", "2e", 0.25, 0, 0.7795]]}}, "notes_on_the_results": {"notes": ["The relaxed crystal is itself among the listed phases, one from Alexandria.", "No lower state came from starting with parallel spins."]}, "run_times": {"relaxation_and_ground_state": ["The learned potential PET-MAD, first guess at the structure, which DFT may not use (12 atoms): 19 s on 4 vCPUs (AMD EPYC).", "r²SCAN single point, 4 runs (12 atoms): from 16 s (128 k-points, light settings) to 30 s (128 k-points, spin-polarised, light settings) on 4 vCPUs (AMD EPYC), summing to 96 s.", "r²SCAN single point (12 atoms, 320 k-points): 13 s on 16 vCPUs (AMD EPYC).", "r²SCAN relaxation, 2 runs (12 atoms): 20 s (144 k-points, 9 steps) and 21 s (320 k-points, 5 steps) on 16 vCPUs (AMD EPYC).", "r²SCAN single point with band energies (12 atoms, 168 k-points, bands at 170 k-points): 11 s on 16 vCPUs (AMD EPYC).", "Together these used 25 vCPU-minutes."]}}